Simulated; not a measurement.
{"formula": "Mn2RhSn", "space_group": "F-43m", "property": "magnetocrystalline anisotropy and orbital moments", "method": {"name": "r²SCAN with spin–orbit coupling, by second variation with a local stand-in for r²SCAN's exchange–correlation kernel in the spins' response", "program": "dft", "known_error": "We haven't tested its orbital moments against measurements."}, "notes": ["In the calculated order, spins are opposed in all of the Mn1–Mn2 pairs at 2.74 Å. An element's sites are numbered as they come in the structure. The real crystal's pattern can be another.", "Orbital moments are means over a site's atoms, within atomic spheres, in second variation, and positive where parallel to the atom's spin.", "The finest k-mesh has 729 points, with 48 empty bands and a smearing of 0.1 eV.", "The remaining notes are on the crystal's structure and ground state.", "r²SCAN can give a metal moments that are too large, or that the real one lacks, and can choose the wrong order.", "r²SCAN's large moments on Mn made several metals' volumes over 5% too large in our tests."], "values": {"anisotropy_constant_MJ_per_m3": null, "spin_magnetisation_T": 0.05, "orbital_moments_μB": {"spins along a": {"Mn1": 0.012, "Mn2": 0.012}}}, "measured": ["Measured on Mn2RhSn (inverse tetragonal Heusler, I-4m2): saturation moment per atom 0.4925 μB (1.8 K, SQUID magnetometry)."], "structure": {"cell": {"a": 6.317}, "sites": [["Mn", "4a", 0, 0, 0], ["Mn", "4c", 0.25, 0.25, 0.25], ["Rh", "4b", 0.5, 0.5, 0.5], ["Sn", "4d", 0.75, 0.75, 0.75]], "relaxed_in": "r²SCAN", "starting_structure": "a calculated one from the Alexandria database"}, "ground_state": {"method": "r²SCAN", "program": "dft", "energy_above_hull_meV_per_atom": 32, "magnetic_order": "ferrimagnetic"}, "notes_on_the_results": {"notes": ["Spin–orbit coupling is added to the collinear state by second variation. In r²SCAN the spin moments within atomic spheres are Mn1 −3.82, Mn2 4.00, Sn 0.03 μB.", "The crystal and its order are cubic, so to second order in the coupling no direction is favoured. The fourth-order constant that is left isn't calculated. In a metal it is usually some hundredths of a MJ/m³, but can be much more where an atom has a large orbital moment.", "The remaining notes are on the crystal's structure and ground state.", "The crystal lies 32 meV per atom above another structure of this formula, one from our own calculations in space group I-4m2."]}, "run_times": {"this_property": ["r²SCAN single point with force-theorem magnetic anisotropy (4 atoms, 9×9×9 k-mesh, spin-polarised): 40 s on 4 vCPUs (Intel Xeon)."]}}